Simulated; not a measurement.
{"formula": "Hf2C", "space_group": "P-3m1", "property": "optical response and colour of a metal", "method": {"name": "r²SCAN", "program": "dft", "known_error": "In our tests on 21 metals, its reflectance near 633 nm missed the measured one by 4 percentage points in the median, but by 19 to 28 in copper, TiN and AuAl₂, and in an earlier test by 38 in VN."}, "notes": ["The spectrum is that of independent particles, without local fields or spin–orbit coupling. The free electrons' damping isn't calculated, but taken as 0.1 eV. The transitions between bands are smeared by 0.1 eV, and their lifetimes, which would smooth peaks and dips, are left out.", "A reflectance is a flat surface's at normal incidence, and the colour is that of its mirror reflection in daylight. They and ε are means over polarisations. The film is free-standing and has that mean ε, and the sunlight is AM1.5G. The sphere is far smaller than the wavelength, and a value for a range is a mean over photon energy. The dip is the lowest clear local minimum from 390 to 750 nm, and its place is only rough.", "The lowest plasmon is taken as the first energy at which ε₁ rises through zero with an ε₂ under 2, or under 5 if that zero is sharp. The strongest peak of energy loss can lie far higher. Over 8 eV ε₁ often grazes zero, so the plasmon can be many eV wide, and another zero could have counted. Its energy hasn't been tested against measurement."], "values": {"unscreened_plasma_energy_of_free_electrons_eV": 3.99, "least_unscreened_plasma_energy_over_polarisations_eV": 2.89, "polarisation_of_plasmon_and_onset": "across c", "lowest_plasmon_eV": 17.59, "interband_onset_eV": null, "reflectance_percent": {"450 nm": 33, "550 nm": 35, "633 nm": 42, "650 nm": 41}, "permittivity_at_633_nm": {"ε1": 2.4, "ε2": 12}, "dip_in_reflectance": {"wavelength_nm": 510, "reflectance_percent": 28}, "interband_ε2": {"0.5 eV": 25, "0.75 eV": 28, "1 eV": 25, "1.25 eV": 16, "1.5 eV": 9.9, "2 eV": 12, "3 eV": 11, "5 eV": 7.0}, "colour_CIELAB": {"L*": 67, "a*": 10, "b*": 5, "C*": 11}, "sunlight_absorbed_by_an_opaque_piece_percent": 53, "daylight_through_a_10_nm_film_percent": 46, "width_of_hyperbolic_range_eV": 0.0, "absorption_of_a_small_sphere_in_water_um2_per_um3": {"400 to 700 nm": 16, "700 to 1350 nm": 9.4}, "mean_interband_ε2_from_800_to_2500_nm": 21}, "structure": {"cell": {"a": 3.28, "c": 5.302}, "sites": [["Hf", "2d", "1/3", "2/3", 0.2374], ["C", "1a", 0, 0, 0]], "relaxed_in": "r²SCAN", "starting_structure": "a calculated one, made by putting other elements into a structure from the Materials Project or the Crystallography Open Database and relaxing it with the learned potential PET-OMat"}, "ground_state": {"method": "r²SCAN", "program": "dft", "energy_above_hull_meV_per_atom": 47, "magnetic_order": "none"}, "notes_on_the_results": {"notes": ["The free electrons' plasma energy is 3.99 eV (4.4 across c and 2.9 along c). The plasmon is given for light polarised across c, where the crystal conducts best. That polarisation's ε₁ first rises through zero at 1.57 eV, but with an ε₂ of 8.8 that is too damped to count as a plasmon. The lowest zero that is sharp, or has little loss, is the plasmon at 17.59 eV.", "Up to 8 eV, the mean ε₂ of the transitions between bands has local peaks of 28 at 0.7 eV, 11 at 3.4 eV and 7.5 at 6.5 eV. For light polarised across c, the ε₂ of the transitions between bands is already over 1 at 0.3 eV, the lowest energy that is looked at, so no onset is given. A clear window, in which it stays under 1 just above the plasmon, is looked for only where the plasmon lies under 5 eV.", "At 633 nm, depending on the polarisation, it reflects 39% across c and 47% along c, a contrast of 7 points by the unrounded values.", "Between 0.5 and 5 eV, a small sphere of it in water absorbs with its most prominent peak at 2.24 eV, where its cross-section for each volume is 23 μm² per μm³ and ε is −0.60 + 8.4i for the polarisation that absorbs most. By 5 eV that cross-section has risen further, to 44. The sphere's plasmon needs ε₁ near −3.5 and a small ε₂.", "From 6.72 eV to 7.03 eV, ε₁ is negative for one polarisation and positive for another, and that is the widest of several such stretches. But to count as hyperbolic it has to be larger in size than ε₂ in both, and no such range is 0.05 eV wide. Within that stretch it comes nearest at 6.84 eV, where ε is −0.55 + 6.4i across c and 3.6 + 7.0i along c.", "The remaining notes are on the crystal's structure and ground state.", "Another structure of this formula, one built by analogy with a form of Ti₂C, in space group Fd-3m, lies 39 meV per atom below the crystal."]}, "run_times": {"this_property": ["r²SCAN single point with independent-particle optics (3 atoms, 1,352 k-points, 55 bands, k·p interpolation between the k-points): 30 s on 4 vCPUs (AMD EPYC)."]}}